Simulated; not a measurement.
{"formula": "La4ZnGaN", "space_group": "Cmcm", "property": "electric field gradients and quadrupole couplings", "method": {"name": "r²SCAN", "program": "dft", "known_error": "In our tests on 74 crystals, 83 quadrupole couplings of various elements lay typically 10% from the measured ones, and within 25% four times in five, though small ones can be far off."}, "notes": ["The gradients are for atoms at rest. Vzz is the tensor's principal value of largest size. A coupling is the size of eQVzz/h, for the isotope's tabulated quadrupole moment Q (Stone, IAEA, INDC(NDS)-0833, 2021). A site's number counts its element's sites in the structure's order."], "caution": "Some of these results are doubtful; see the notes after them.", "values": {"sites": {"La1": {"Vzz_1e21_V_per_m2": -8.75, "asymmetry": 0.03, "isotope": "139La", "quadrupole_coupling_size_MHz": 43.6, "highest_NQR_line_MHz": 9.34}, "La2": {"Vzz_1e21_V_per_m2": -12.0, "asymmetry": 0.02, "isotope": "139La", "quadrupole_coupling_size_MHz": 59.6, "highest_NQR_line_MHz": 12.8}, "La3": {"Vzz_1e21_V_per_m2": -20.2, "asymmetry": 0.66, "isotope": "139La", "quadrupole_coupling_size_MHz": 101, "highest_NQR_line_MHz": 20.6}, "Zn": {"Vzz_1e21_V_per_m2": 6.84, "asymmetry": 0.02, "isotope": "67Zn", "quadrupole_coupling_size_MHz": 20.2, "highest_NQR_line_MHz": 6.05}, "Ga": {"Vzz_1e21_V_per_m2": 4.02, "asymmetry": 0.04, "Vzz_axis": "along b (towards a neighbouring La)", "isotope": "69Ga", "quadrupole_coupling_size_MHz": 16.6, "highest_NQR_line_MHz": 8.31}, "N": {"Vzz_1e21_V_per_m2": 1.49, "asymmetry": 0.0, "isotope": "14N", "quadrupole_coupling_size_MHz": 0.738, "highest_NQR_line_MHz": 0.554}}}, "structure": {"cell": {"a": 7.287, "b": 14.659, "c": 7.29}, "sites": [["La", "4c", 0, 0.073, 0.25], ["La", "4c", 0, 0.4257, 0.25], ["La", "8d", 0.25, 0.25, 0], ["Zn", "4c", 0, 0.8718, 0.25], ["Ga", "4c", 0, 0.63, 0.25], ["N", "4c", 0, 0.2503, 0.25]], "relaxed_in": "r²SCAN", "starting_structure": "a calculated one from the Alexandria database"}, "ground_state": {"method": "r²SCAN", "program": "dft", "energy_above_hull_meV_per_atom": 53, "magnetic_order": "none"}, "notes_on_the_results": {"notes": ["By Löwdin's projections, Ga's p orbital along the axis of Vzz holds 0.78 electrons, and the two across it 0.88 each on average. These counts move charge from anions to cations, so they compare only between sites with like neighbours, and to about 0.03 electron. In our tests an imbalance of under 0.2 electron followed the gradient poorly.", "At La1, La2, La3, Zn and N, a coarser mesh of k-points may change the gradient by up to a quarter, or by 0.04 × 10²¹ V/m² where it is small."]}, "run_times": {"this_property": ["r²SCAN single point with electric field gradients, 2 runs (14 atoms): 13 s (300 k-points) and 34 s (560 k-points) on 16 vCPUs.", "r²SCAN single point (14 atoms, 300 k-points): 43 s on 16 vCPUs (Intel Xeon).", "Together these used 24 vCPU-minutes."]}}